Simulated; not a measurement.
{"formula": "SrNi2P2", "space_group": "P4/nmm", "property": "plasma frequency and Fermi velocity", "method": {"name": "r²SCAN", "program": "The DFT code and BoltzTraP2 26.3.1", "known_error": "In our tests on 28 metals, its plasma frequencies missed the measured ones by 13% in the median and were mostly too high, most of all in the magnets Fe and FeSn, at 1.7 and 2.6 times the measured."}, "notes": ["BoltzTraP2 interpolated the bands from 2142 irreducible k-points. The sums over the Fermi surface are at 300 K, without spin–orbit coupling. The plasma frequency is Drude's, unscreened. All electrons are taken to have one mean free path λ, which isn't calculated. Correlations that make electrons heavier are left out."], "caution": "The crystal's structure or ground state is in some doubt; see the notes after the results.", "values": {"plasma_frequency_eV": 4.25, "rms_fermi_velocity_1e5_m_per_s": 4.02, "resistivity_times_mean_free_path_1e-16_ohm_m2": 12.3, "lowest_plasma_frequency_eV": 2.9, "highest_plasma_frequency_eV": 4.79, "resistivity_times_mean_free_path_along_best_axis_1e-16_ohm_m2": 9.62, "resistivity_times_mean_free_path_along_worst_axis_1e-16_ohm_m2": 27.4}, "structure": {"origin_choice": 2, "cell": {"a": 4.053, "c": 9.412}, "sites": [["Sr", "2c", 0.25, 0.25, 0.2521], ["Ni", "2a", 0.75, 0.25, 0], ["Ni", "2c", 0.25, 0.25, 0.6098], ["P", "2b", 0.75, 0.25, 0.5], ["P", "2c", 0.25, 0.25, 0.8754]], "relaxed_in": "r²SCAN", "starting_structure": "a calculated one from the Alexandria database"}, "ground_state": {"method": "r²SCAN", "program": "dft", "energy_above_hull_meV_per_atom": 63, "magnetic_order": "none"}, "notes_on_the_results": {"notes": ["The plasma frequency is 4.79 eV in the ab plane and 2.90 along c, with a root mean square of 4.25. On their own k-mesh, these sums have 0.66 states per eV and atom at the Fermi level.", "The resistivity times λ is 9.62 × 10⁻¹⁶ Ω m² in the ab plane and 27.4 along c, with a harmonic mean of 12.3.", "The remaining notes are on the crystal's structure and ground state.", "The crystal lies 63 meV per atom above another structure of this formula, one built by analogy with a form of SrFe₂P₂, in space group I4/mmm.", "Another structure of this formula, one from the Materials Project in space group Immm, lies 55 meV per atom below the crystal."]}, "run_times": {"this_property": ["r²SCAN single point with band energies (10 atoms, 294 k-points, bands at 60 k-points): 10 s on 4 vCPUs (AMD EPYC).", "r²SCAN single point with band energies, 9 runs (10 atoms, 294 k-points): from 5 s (bands at 324 k-points) to 22 s (bands at 845 k-points) on 16 vCPUs, summing to 1.8 min.", "BoltzTraP2, band interpolation and Boltzmann transport, 5 runs (10 atoms, 6 bands): from 5 s (60 irreducible k-points) to 32 s (2,142 irreducible k-points) on 4 vCPUs (Intel Xeon), summing to 60 s.", "Together these used 33 vCPU-minutes."]}}